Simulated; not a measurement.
{"formula": "Sc3Ga5", "space_group": "Cmcm", "property": "plasma frequency and Fermi velocity", "method": {"name": "r²SCAN", "program": "The DFT code and BoltzTraP2 26.3.1", "known_error": "In our tests on 28 metals, its plasma frequencies missed the measured ones by 13% in the median and were mostly too high, most of all in the magnets Fe and FeSn, at 1.7 and 2.6 times the measured."}, "notes": ["BoltzTraP2 interpolated the bands from 2178 irreducible k-points. The sums over the Fermi surface are at 300 K, without spin–orbit coupling. The plasma frequency is Drude's, unscreened. All electrons are taken to have one mean free path λ, which isn't calculated. Correlations that make electrons heavier are left out."], "values": {"plasma_frequency_eV": 3.53, "rms_fermi_velocity_1e5_m_per_s": 4.44, "resistivity_times_mean_free_path_1e-16_ohm_m2": 18.9, "lowest_plasma_frequency_eV": 2.97, "highest_plasma_frequency_eV": 3.83, "resistivity_times_mean_free_path_along_best_axis_1e-16_ohm_m2": 16.8, "resistivity_times_mean_free_path_along_worst_axis_1e-16_ohm_m2": 24.5}, "structure": {"cell": {"a": 8.763, "b": 7.154, "c": 9.206}, "sites": [["Sc", "4c", 0, 0.1364, 0.25], ["Sc", "8e", 0.2994, 0, 0], ["Ga", "4c", 0, 0.5172, 0.25], ["Ga", "8f", 0, 0.185, 0.5506], ["Ga", "8g", 0.2119, 0.7965, 0.25]], "relaxed_in": "r²SCAN", "starting_structure": "a calculated one from the Alexandria database"}, "ground_state": {"method": "r²SCAN", "program": "dft", "energy_above_hull_meV_per_atom": 0, "magnetic_order": "none"}, "notes_on_the_results": {"notes": ["The plasma frequency is 3.83 eV along c, 3.73 along a and 2.97 along b, with a root mean square of 3.53. On their own k-mesh, these sums have 0.44 states per eV and atom at the Fermi level.", "The resistivity times λ is 16.8 × 10⁻¹⁶ Ω m² along c, 17.1 along a and 24.5 along b, with a harmonic mean of 18.9."]}, "run_times": {"this_property": ["r²SCAN single point with band energies, 10 runs (16 atoms, 144 k-points): from 11 s (bands at 55 k-points) to 71 s (bands at 1,089 k-points) on 16 vCPUs (AMD EPYC), summing to 6.0 min.", "BoltzTraP2, band interpolation and Boltzmann transport, 5 runs (16 atoms, 9 bands): from 4 s (55 irreducible k-points) to 27 s (2,178 irreducible k-points) on 4 vCPUs (Intel Xeon), summing to 46 s.", "Together these used 99 vCPU-minutes."]}}